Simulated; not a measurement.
{"series": "the reactions of one S vacancy (at S24, a vacancy of S) in a stack of amorphous Al₂O₃ on monolayer MoS₂, by the reagent", "what_changes": "the reagent", "about": "These values are gathered from the members' own records, and the series may have further members that aren't given here. A pair of members is compared in the methods that have both. The methods disagree on it if two put it in opposite orders, each by more than any stated margin, and it's otherwise too close to tell if one is within that margin. Signs are counted likewise. A percentage is null where the mean size is within the margin. Agreement between methods doesn't show that they're right.", "quantities": [{"quantity": "the barrier from the start, in eV", "methods_and_checks": [{"for": ["H that leaves", "a proton that strips its H"], "about": "Plane-wave PAW DFT, with waves that fade out about a cutoff of 510 eV and end at 561, the one k-point (¼, ¼, ¼) and 0.01 eV of Gaussian smearing. A learned potential proposed each route, and r²SCAN and HSE06 each relaxed its ends and its elastic band, unless a member's note says otherwise. The other hybrids are single points on HSE06's path, and the other functionals on r²SCAN's. Each member has its own lowest route, so the partner atoms can differ, as well as what the series changes. A route has a start and an end. Each is this route's own local minimum, with the reactants or the products side by side, and their lowest form can lie well under it. In this stack r²SCAN has rVV10 and HSE06 has D3(BJ), and the others have no dispersion. Against 10 measured activation energies of H₂'s reaction with dangling bonds and of the H's loss, with zero-point terms, HSE06 was 0.35 eV off on average (16% of their size). That missed our marks, but beat predicting no change between like cases. The others' mean misses were: HISS 0.36 eV (17%), r²SCAN 0.39 eV (18%). At the Si and Ge of a channel, its barriers counted from H₂ in the gas were on average 0.33 eV too low (21%), and its energies to free an H atom 0.48 eV too high (18%). Some of the measured barriers count from H₂ dissolved in the oxide, which could move that first error by 0.1 eV (6%) either way. Those are all in Si, SiGe, SiC or SiO₂, and no other material's, passivant's or step's energy was checked. On amorphous Al₂O₃ on monolayer MoS₂: The disorder of so small a cell leaves a built-in field of about 0.4 V/nm in the film, in HSE06, which shifts its levels with depth."}, {"for": ["H₂"], "about": "Plane-wave PAW DFT, with waves that fade out about a cutoff of 510 eV and end at 561, the one k-point (¼, ¼, ¼) and 0.01 eV of Gaussian smearing. A learned potential proposed each route, and r²SCAN and HSE06 each relaxed its ends and its elastic band, unless a member's note says otherwise. The other hybrids are single points on HSE06's path, and the other functionals on r²SCAN's. Each member has its own lowest route, so the partner atoms can differ, as well as what the series changes. A route has a start and an end. Each is this route's own local minimum, with the reactants or the products side by side, and their lowest form can lie well under it. A site alone was relaxed once from the clean stack's structure, with no search for lower forms. In this stack r²SCAN has rVV10 and HSE06 has D3(BJ), and the others have no dispersion. Against 10 measured activation energies of H₂'s reaction with dangling bonds and of the H's loss, with zero-point terms, HSE06 was 0.35 eV off on average (16% of their size). That missed our marks, but beat predicting no change between like cases. The others' mean misses were: HISS 0.36 eV (17%), r²SCAN 0.39 eV (18%). At the Si and Ge of a channel, its barriers counted from H₂ in the gas were on average 0.33 eV too low (21%), and its energies to free an H atom 0.48 eV too high (18%). Some of the measured barriers count from H₂ dissolved in the oxide, which could move that first error by 0.1 eV (6%) either way. Those are all in Si, SiGe, SiC or SiO₂, and no other material's, passivant's or step's energy was checked. On amorphous Al₂O₃ on monolayer MoS₂: The disorder of so small a cell leaves a built-in field of about 0.4 V/nm in the film, in HSE06, which shifts its levels with depth."}], "members": [{"member": "H that leaves", "note": "The step is H in the S vacancy → the vacancy + H on a nearby anion, in a cell of charge +1. In HSE06 the program warned that an end may lie above its minimum, which would make the barrier from it too low. In HSE06 the path dips at least 0.05 eV under its end on that side of the top, so the barrier from that dip is higher.", "HSE06": 1.81, "HISS": 1.88, "r²SCAN": 1.75}, {"member": "H₂", "note": "The step is the S vacancy + H₂ → 2 H on its cations.", "HSE06": 0.53, "HISS": 0.39, "r²SCAN": 0.67}, {"member": "a proton that strips its H", "note": "The step is H in the S vacancy + H on a nearby anion → the vacancy + H₂, in a cell of charge +2.", "HSE06": 0.65, "HISS": 0.69}]}, {"quantity": "the reverse barrier, in eV", "methods_and_checks": [{"for": ["H that leaves"], "about": "Plane-wave PAW DFT, with waves that fade out about a cutoff of 510 eV and end at 561, the one k-point (¼, ¼, ¼) and 0.01 eV of Gaussian smearing. A learned potential proposed each route, and r²SCAN and HSE06 each relaxed its ends and its elastic band, unless a member's note says otherwise. The other hybrids are single points on HSE06's path, and the other functionals on r²SCAN's. Each member has its own lowest route, so the partner atoms can differ, as well as what the series changes. A route has a start and an end. Each is this route's own local minimum, with the reactants or the products side by side, and their lowest form can lie well under it. In this stack r²SCAN has rVV10 and HSE06 has D3(BJ), and the others have no dispersion. Against 10 measured activation energies of H₂'s reaction with dangling bonds and of the H's loss, with zero-point terms, HSE06 was 0.35 eV off on average (16% of their size). That missed our marks, but beat predicting no change between like cases. The others' mean misses were: HISS 0.36 eV (17%), r²SCAN 0.39 eV (18%). At the Si and Ge of a channel, its barriers counted from H₂ in the gas were on average 0.33 eV too low (21%), and its energies to free an H atom 0.48 eV too high (18%). Some of the measured barriers count from H₂ dissolved in the oxide, which could move that first error by 0.1 eV (6%) either way. Those are all in Si, SiGe, SiC or SiO₂, and no other material's, passivant's or step's energy was checked. On amorphous Al₂O₃ on monolayer MoS₂: The disorder of so small a cell leaves a built-in field of about 0.4 V/nm in the film, in HSE06, which shifts its levels with depth."}, {"for": ["H₂"], "about": "Plane-wave PAW DFT, with waves that fade out about a cutoff of 510 eV and end at 561, the one k-point (¼, ¼, ¼) and 0.01 eV of Gaussian smearing. A learned potential proposed each route, and r²SCAN and HSE06 each relaxed its ends and its elastic band, unless a member's note says otherwise. The other hybrids are single points on HSE06's path, and the other functionals on r²SCAN's. Each member has its own lowest route, so the partner atoms can differ, as well as what the series changes. A route has a start and an end. Each is this route's own local minimum, with the reactants or the products side by side, and their lowest form can lie well under it. A site alone was relaxed once from the clean stack's structure, with no search for lower forms. In this stack r²SCAN has rVV10 and HSE06 has D3(BJ), and the others have no dispersion. Against 10 measured activation energies of H₂'s reaction with dangling bonds and of the H's loss, with zero-point terms, HSE06 was 0.35 eV off on average (16% of their size). That missed our marks, but beat predicting no change between like cases. The others' mean misses were: HISS 0.36 eV (17%), r²SCAN 0.39 eV (18%). At the Si and Ge of a channel, its barriers counted from H₂ in the gas were on average 0.33 eV too low (21%), and its energies to free an H atom 0.48 eV too high (18%). Some of the measured barriers count from H₂ dissolved in the oxide, which could move that first error by 0.1 eV (6%) either way. Those are all in Si, SiGe, SiC or SiO₂, and no other material's, passivant's or step's energy was checked. On amorphous Al₂O₃ on monolayer MoS₂: The disorder of so small a cell leaves a built-in field of about 0.4 V/nm in the film, in HSE06, which shifts its levels with depth."}], "members": [{"member": "H that leaves", "note": "The step is H in the S vacancy → the vacancy + H on a nearby anion, in a cell of charge +1. In HSE06 the program warned that an end may lie above its minimum, which would make the barrier from it too low. In HSE06 the path dips at least 0.05 eV under its end on that side of the top, so the barrier from that dip is higher.", "HSE06": 2.56, "HISS": 2.8, "r²SCAN": 2.43}, {"member": "H₂", "note": "The step is the S vacancy + H₂ → 2 H on its cations.", "HSE06": 1.05, "HISS": 0.91, "r²SCAN": 0.93, "RPBE": 0.88}], "agreement": {"margin": 0.05, "all methods": {"on_each_member's_sign": {"agree": 2, "disagree": 0}, "on_each_pair's_order": {"agree": 1, "disagree": 0}}, "HISS against HSE06": {"on_each_member's_sign": {"agree": 2, "disagree": 0}, "on_each_pair's_order": {"agree": 1, "disagree": 0}, "mean_difference": 0.05, "mean_absolute_difference_as_percent_of_the_mean_size": 10.5, "mean_absolute_difference_in_changes_between_members_as_percent_of_their_mean_size": 25.2}, "r²SCAN against HSE06": {"on_each_member's_sign": {"agree": 2, "disagree": 0}, "on_each_pair's_order": {"agree": 1, "disagree": 0}, "mean_difference": -0.125, "mean_absolute_difference_as_percent_of_the_mean_size": 6.9, "mean_absolute_difference_in_changes_between_members_as_percent_of_their_mean_size": 0.7}}}, {"quantity": "the reaction energy, in eV", "methods_and_checks": [{"for": ["H that leaves"], "about": "Plane-wave PAW DFT, with waves that fade out about a cutoff of 510 eV and end at 561, the one k-point (¼, ¼, ¼) and 0.01 eV of Gaussian smearing. A learned potential proposed each route, and r²SCAN and HSE06 each relaxed its ends and its elastic band, unless a member's note says otherwise. The other hybrids are single points on HSE06's path, and the other functionals on r²SCAN's. Each member has its own lowest route, so the partner atoms can differ, as well as what the series changes. A route has a start and an end. Each is this route's own local minimum, with the reactants or the products side by side, and their lowest form can lie well under it. In this stack r²SCAN has rVV10 and HSE06 has D3(BJ), and the others have no dispersion. Against 10 measured activation energies of H₂'s reaction with dangling bonds and of the H's loss, with zero-point terms, HSE06 was 0.35 eV off on average (16% of their size). That missed our marks, but beat predicting no change between like cases. The others' mean misses were: HISS 0.36 eV (17%), r²SCAN 0.39 eV (18%). At the Si and Ge of a channel, its barriers counted from H₂ in the gas were on average 0.33 eV too low (21%), and its energies to free an H atom 0.48 eV too high (18%). Some of the measured barriers count from H₂ dissolved in the oxide, which could move that first error by 0.1 eV (6%) either way. Those are all in Si, SiGe, SiC or SiO₂, and no other material's, passivant's or step's energy was checked. On amorphous Al₂O₃ on monolayer MoS₂: The disorder of so small a cell leaves a built-in field of about 0.4 V/nm in the film, in HSE06, which shifts its levels with depth."}, {"for": ["H₂"], "about": "Plane-wave PAW DFT, with waves that fade out about a cutoff of 510 eV and end at 561, the one k-point (¼, ¼, ¼) and 0.01 eV of Gaussian smearing. A learned potential proposed each route, and r²SCAN and HSE06 each relaxed its ends and its elastic band, unless a member's note says otherwise. The other hybrids are single points on HSE06's path, and the other functionals on r²SCAN's. Each member has its own lowest route, so the partner atoms can differ, as well as what the series changes. A route has a start and an end. Each is this route's own local minimum, with the reactants or the products side by side, and their lowest form can lie well under it. A site alone was relaxed once from the clean stack's structure, with no search for lower forms. In this stack r²SCAN has rVV10 and HSE06 has D3(BJ), and the others have no dispersion. Against 10 measured activation energies of H₂'s reaction with dangling bonds and of the H's loss, with zero-point terms, HSE06 was 0.35 eV off on average (16% of their size). That missed our marks, but beat predicting no change between like cases. The others' mean misses were: HISS 0.36 eV (17%), r²SCAN 0.39 eV (18%). At the Si and Ge of a channel, its barriers counted from H₂ in the gas were on average 0.33 eV too low (21%), and its energies to free an H atom 0.48 eV too high (18%). Some of the measured barriers count from H₂ dissolved in the oxide, which could move that first error by 0.1 eV (6%) either way. Those are all in Si, SiGe, SiC or SiO₂, and no other material's, passivant's or step's energy was checked. On amorphous Al₂O₃ on monolayer MoS₂: The disorder of so small a cell leaves a built-in field of about 0.4 V/nm in the film, in HSE06, which shifts its levels with depth."}], "members": [{"member": "H that leaves", "note": "The step is H in the S vacancy → the vacancy + H on a nearby anion, in a cell of charge +1. In HSE06 the program warned that an end may lie above its minimum, which would make the barrier from it too low. In HSE06 the path dips at least 0.05 eV under its end on that side of the top, so the barrier from that dip is higher."}, {"member": "H₂", "note": "The step is the S vacancy + H₂ → 2 H on its cations.", "HSE06": -0.52, "HISS": -0.52, "r²SCAN": -0.26, "RPBE": -0.19}]}]}